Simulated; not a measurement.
{"formula": "PdAg4Au3", "space_group": "C2/m", "property": "orbital make-up of the electronic states", "method": {"name": "r²SCAN, with Löwdin's projections of the states", "program": "our DFT code", "known_error": "In our tests on 61 crystals, our DFT code and VASP agreed within 0.05 eV on a centre and 1 point on a share nine times in ten, but another choice of orbitals often changes a share by 10 to 60% of itself, and typically moves a centre by 0.1 eV, or by 0.3 for an early metal's d and 0.7 for a metal's p."}, "notes": ["Our DFT code projects the states on free atoms' orbitals, made orthogonal by Löwdin's method, and our own script averages over energy, so counts and shares are approximate.", "A shell's centre is the mean energy of the middle 80% of its filled states, over all its element's atoms, and its marks are the means around their 10% and 90% points. Its count includes its share of the bonds, so a formally empty shell has one too.", "Energies are from the Fermi level, and states are counted down to −12 eV. A shell may have gaps between its marks, so its centre is a mean and needn't be a level. Weight in a distant band can pull a mark far out, and the centre too.", "Densities of states are of both spins, and are converged to about 5%, except beside narrow peaks and in dips. Those at the Fermi level are averaged over about 0.1 eV, so beside a steep edge they take in its tail.", "These states are calculated without spin–orbit coupling, which would split Au 5d."], "caution": "Some of these results are doubtful; see the notes after them.", "structure": {"cell": {"a": 19.553, "b": 2.918, "c": 4.934, "beta": 104.46}, "sites": [["Pd", "2a", 0, 0, 0], ["Ag", "4i", 0.1237, 0, 0.4625], ["Ag", "4i", 0.3774, 0, 0.035], ["Au", "2d", 0, 0.5, 0.5], ["Au", "4i", 0.2499, 0, 0.2493]], "relaxed_in": "r²SCAN", "starting_structure": "a calculated one from the Alexandria database"}, "values": {"filled_shells": {"Pd 4d": {"electrons_per_atom": 9.5, "centre_eV": -2.16, "lower_mark_eV": -4.7, "upper_mark_eV": -1.0}, "Ag 4d": {"electrons_per_atom": 9.9, "centre_eV": -4.67, "lower_mark_eV": -6.2, "upper_mark_eV": -3.0}, "Au 5d": {"electrons_per_atom": 9.8, "centre_eV": -4.31, "lower_mark_eV": -6.2, "upper_mark_eV": -2.5}}, "states_at_the_fermi_level_per_eV_per_atom": 0.29, "mean_states_per_eV_per_atom_in_ranges_from_the_fermi_level": {"−1.5 to 0 eV": 0.42, "−0.3 to 0 eV": 0.28, "0 to 0.3 eV": 0.28, "0 to 1.5 eV": 0.27}, "shares_at_the_fermi_level_percent": {"Pd 4d": 14, "Au 5d": 13, "Ag 4d": 7, "the rest": 66}, "states_at_the_fermi_level_per_eV_per_atom_of_its_element": {"Pd 4d": 0.32, "Ag 4d": 0.038, "Au 5d": 0.1}}, "ground_state": {"method": "r²SCAN", "program": "our DFT code", "energy_above_hull_meV_per_atom": 24, "magnetic_order": "none"}, "notes_on_the_results": {"notes": ["Within 1.5 eV of the Fermi level the density of states, per eV and atom and averaged over about 0.1 eV, is highest (1.01) at the lower end of that range. Within 1.5 eV of the Fermi level it is lowest (0.24) at +0.75 eV.", "The rest of the states lies in shells that aren't named, such as most elements' outer s, or in no orbital, as between the atoms. At the Fermi level it is so large that the named shells are a poor description. Most metals' empty p shells aren't projected on, so their neighbours' counts and shares take in part of that weight."]}, "run_times": {"this_property": ["Our DFT code, r²SCAN single point with density of states (8 atoms, 1,152 k-points, 7,406-point k-mesh for the density of states): 1.7 min on 16 vCPUs (AMD EPYC)."]}}